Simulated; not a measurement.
{"formula": "Sc3CS2", "space_group": "Immm", "property": "orbital make-up of the electronic states", "method": {"name": "r²SCAN, with Löwdin's projections of the states", "program": "our DFT code", "known_error": "In our tests on 61 crystals, our DFT code and VASP agreed within 0.05 eV on a centre and 1 point on a share nine times in ten, but another choice of orbitals often changes a share by 10 to 60% of itself, and typically moves a centre by 0.1 eV, or by 0.3 for an early metal's d and 0.7 for a metal's p."}, "notes": ["Our DFT code projects the states on free atoms' orbitals, made orthogonal by Löwdin's method, and our own script averages over energy, so counts and shares are approximate.", "A shell's centre is the mean energy of the middle 80% of its filled states, over all its element's atoms, and its marks are the means around their 10% and 90% points. Its count includes its share of the bonds, so a formally empty shell has one too.", "Energies are from the Fermi level, and states are counted down to −17 eV. A shell may have gaps between its marks, so its centre is a mean and needn't be a level. Weight in a distant band can pull a mark far out, and the centre too.", "Densities of states are of both spins, and are converged to about 5%, except beside narrow peaks and in dips. Those at the Fermi level are averaged over about 0.1 eV, so beside a steep edge they take in its tail.", "The rest of the states lies in shells that aren't named, such as most elements' outer s, or in no orbital, as between the atoms. Most metals' empty p shells aren't projected on, so their neighbours' counts and shares take in part of that weight.", "The d shell of Sc is wide enough to take in part of the neighbours' states, so its weight in the filled states and at the Fermi level can be too high."], "values": {"filled_shells": {"Sc 3d": {"electrons_per_atom": 1.8, "centre_eV": null, "lower_mark_eV": null, "upper_mark_eV": -0.7}, "C 2p": {"electrons_per_atom": 3.5, "centre_eV": -2.47, "lower_mark_eV": -3.7, "upper_mark_eV": -2.0}, "S 3p": {"electrons_per_atom": 4.8, "centre_eV": -5.18, "lower_mark_eV": -6.5, "upper_mark_eV": -3.7}}, "states_at_the_fermi_level_per_eV_per_atom": 0.28, "mean_states_per_eV_per_atom_in_ranges_from_the_fermi_level": {"−1.5 to 0 eV": 0.11, "−0.3 to 0 eV": 0.24, "0 to 0.3 eV": 0.33, "0 to 1.5 eV": 0.48}, "shares_at_the_fermi_level_percent": {"Sc 3d": 85, "S 3p": 6, "C 2p": 4, "the rest": 5}, "states_at_the_fermi_level_per_eV_per_atom_of_its_element": {"Sc 3d": 0.48, "C 2p": 0.064, "S 3p": 0.047}}, "structure": {"cell": {"a": 3.489, "b": 5.043, "c": 10.974}, "sites": [["Sc", "2a", 0, 0, 0], ["Sc", "4i", 0, 0, 0.3621], ["C", "2d", 0.5, 0, 0.5], ["S", "4j", 0.5, 0, 0.1725]], "relaxed_in": "r²SCAN", "starting_structure": "a calculated one from the Open Quantum Materials Database"}, "ground_state": {"method": "r²SCAN", "program": "our DFT code", "energy_above_hull_meV_per_atom": 36, "magnetic_order": "none"}, "notes_on_the_results": {"notes": ["Part of Sc 3d lies far down, among the s bands, which pull its lower mark down to −9.6 eV, and can pull its centre too, which comes out at −3.67 eV, so neither is given as a value.", "Within 1.5 eV of the Fermi level the density of states, per eV and atom and averaged over about 0.1 eV, is highest (0.72) at the upper end of that range. Within 1.5 eV of the Fermi level it is lowest (0.004) at −1.40 eV.", "The remaining notes are on the crystal's structure and ground state.", "The crystal lies 36 meV per atom above another structure of this formula, one built by analogy with a form of Sc₆C₂OS₃, in space group C2/m."]}, "run_times": {"this_property": ["Our DFT code, r²SCAN single point with density of states (6 atoms, 11×11×11 k-mesh, 20×20×20 k-mesh for the density of states): 24 s on 16 vCPUs (AMD EPYC)."]}}